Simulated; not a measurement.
{"reaction": "[Ti(OH)₄(H₂O)₂] + C₅H₉NO₄ ⇌ [Ti(C₅H₇NO₄)(OH)₂(H₂O)] + 3 H₂O", "what": "Exchange of hydroxide, oxide or water for C₅H₉NO₄, to give Ti(IV) with 1 × L-glutamate, at a net charge of 0", "ligand": {"name": "L-glutamate", "as_a_neutral_molecule": "C₅H₉NO₄", "SMILES_without_its_movable_protons,_and_with_its_donors_numbered": "[NH2:1][C@@H](CCC([O-:4])=[O:5])C([O-:2])=[O:3]"}, "about": "An equilibrium in water at 25 °C and infinite dilution, of the sort that decides what wet etches, cleans and polishes dissolve and keep in solution. A complex here has one central atom, and is given in its lowest form found, with whatever number of bound waters that has. Ions and ligands are crossed to fill series, so many of these species would really precipitate, polymerise or react further, or form too slowly to be seen, and none of that is considered.", "series": ["Exchange of hydroxide, oxide or water for C₅H₉NO₄, to give M(IV) with 1 × L-glutamate, at a net charge of 0", "Exchange of hydroxide, oxide or water for L, with a charge of 0, to give Ti(IV) with 1 × L, at a net charge of 0", "Exchange of hydroxide, oxide or water for C₅H₉NO₄, to give Ti(IV) with n × L-glutamate, at a net charge of 0", "Exchange of hydroxide, oxide or water for C₅H₉NO₄, to give Ti(IV) with 1 × L-glutamate, at a net charge of q"], "method": {"solvent": "There are two models of the water, both inside a continuum. The fuller one gives each solute 12 explicit outer waters, beyond any that are bound to its centre. The other has no outer waters. The continuum has no hydrogen bonds, and hydrates small or highly charged ions too weakly, so without outer waters a reaction that neutralises charge is often too favourable by many powers of ten.", "structures": "The learned potential OrbMol-v2, with a cheap continuum and corrections from DFT, searched the number of bound waters, the donors, the protons' places, the shape and the conformation. The lowest forms were then relaxed in B3LYP-D4 by PySCF, in C-PCM water with SMD's radii, with def2-SVP on H to F, def2-TZVP on heavier atoms (less the main groups' f functions), and diffuse functions on N, chalcogens and halogens. They were ranked by their free energy in ωB97M-V, the main method, less 8 kJ/mol for each bound water, which is our estimate of its gain from outer waters. The lowest was given outer waters, as were any close second and any likely form with one or two more bound waters, which may last only among outer ones. The lowest of those was then taken, by that method and the potential's vibrations, or by DFT's own where those were in doubt. It's used in every method. The model with no outer waters uses the form from which that cluster was begun, which needn't be its own lowest. Except under its clusters, a species is described below as it is with no outer waters.", "outer_waters": "The learned potential searched about 250 arrangements of the outer waters on that form, and B3LYP-D4 relaxed the whole of the likeliest cluster in which the solute keeps its protons and ligands. Its vibrations are from one-sided differences of DFT's forces, less the potential's estimate of their anharmonic error. A solute X has the chemical potential of X(H₂O)₁₂, less that of (H₂O)₁₂ at a twelfth of the liquid's concentration. One minimum so stands for the liquid's many arrangements. Bound waters may come off as it relaxes, which leaves more than 12 outer ones, and those further ones are subtracted at water's own chemical potential. The solute's conformation isn't searched again among the waters, so it may keep an inner hydrogen bond that they would really open. A free ligand, or an ion with only water's ligands, usually has the mean of two or three independent searches. Any CCSD(T) value with outer waters is ωB97M-V's, plus what CCSD(T) changes in the reaction without them, in which each proton is for this counted as H₃O⁺ less H₂O. There is none if a species has another form among the waters.", "free_energies": "All methods share the terms for nuclear motion: a rigid rotor with B3LYP-D4's unscaled harmonic vibrations, from differences of its forces, with Grimme's free-rotor entropy for modes under about 100 cm⁻¹. Small imaginary wavenumbers, which waters' nearly free turns often give, count as real. The terms include the spin's multiplicity and the symmetry number, which for a complex and its clusters is that of its donors on the nearest ideal polyhedron, halved if it's chiral and its ligand isn't. A linear complex has the whole molecule's, if that is larger. Other forms, conformers and orbital degeneracy aren't counted. Solutes are at 1 mol/L, and water is the pure liquid.", "stand_ins": "So it searched again, with a closed-shell element standing in for the centre, for the outer waters of [Ti(OH)₄(H₂O)₂], and for the outer waters of [Ti(C₅H₇NO₄)(OH)₂(H₂O)]. DFT relaxed both results with the real element, and the second was taken if it was clearly lower or a new form.", "open_forms": "Where one of the free ligand's lowest forms was closed by a hydrogen bond from an acidic OH, its open conformers were searched too, and the lowest was also given outer waters, unless it lay far higher.", "energies": "Final energies are single points by PySCF, in the def2-TZVPD basis with density fitting, in SMD's continuum of water at 25 °C, with SMD18's radii for Br and I and at least 2 Å for each metal. Elements past Kr have def2's scalar-relativistic core potentials, and there is no other relativity, no spin–orbit coupling and no counterpoise correction. The second continuum is C-PCM, with 1.2 times the van der Waals radii (1.32 Å for H, and at least 2.4 Å for metals) and no surface tensions. The values in a vacuum are on the same structures. There most ions with two or more negative charges don't bind their last electrons, which only the basis holds in. CCSD(T) is a composite estimate of its basis limit in a vacuum, with ωB97M-V's solvation energy added: Hartree–Fock in quadruple zeta, MP2's correlation extrapolated from triple and quadruple zeta (both by PySCF), and Psi4's DLPNO-CCSD(T) less its local MP2 in triple zeta, with its normal cut-offs, but for a tight one on pairs and looser ones on triples. The bases are jun-cc-pV(n+d)Z for H, B to F and Al to Cl, cc-pwCVnZ for the d block, and aug-cc-pwCVnZ less its highest diffuse shell for the heavier p block, with core potentials from Cu on. The d block's outer cores and the heavier p block's d shells are correlated, and other cores are frozen. On 14 small reactions of ours, the local approximation was 0.014 eV (0.6% of their mean size) from canonical CCSD(T) on average, and at most 0.04 eV (3%), and bound every complex a little too weakly. The local approximation can err more for a metal's oxo ions than for other species. On seven such reactions it was within 0.04 eV of canonical CCSD(T) for four, and off by 1.0, 2.2 and 2.3 powers of ten for the rest, the last being for HMnO₄'s pKa with no outer waters, which it puts at −2.0 against the canonical −4.3 (about 50% off).", "water": "With outer waters, a water molecule's chemical potential is the step from (H₂O)₁₂ to (H₂O)₁₃, by the means of about 16 searches of each. Without them, it's that of one molecule in the continuum, at 55.34 mol/L.", "properties": "Charges, spins and Wiberg's bond orders are of ωB97M-V's orbitals in SMD, in intrinsic atomic orbitals that are built on the free atoms' Hartree–Fock orbitals. The frontier levels are that calculation's too, where the lowest empty one is often a diffuse state, and the dipole is about the centre of mass.", "tests": "Of 464 species that were searched again with twice the starts, 13 came out over 14 kJ/mol lower with outer waters, which is 2.5 powers of ten in a constant, and 13 as much higher. The largest fall was 25 kJ/mol. Of 925 searches of outer waters on ions that had several, 1 ended over 25 kJ/mol above their middle one, or the lower of two. Such a stray is left out, but wouldn't be noticed in a complex with a ligand, which nearly always has only one. In 189 reactions with no outer waters, ωB97M-V/def2-QZVPPD was 2.9 kJ/mol from the main method on average (4.2% of their free energies' mean size). In 189 reactions with no outer waters, ωB97M-V by Psi4 was 0.9 kJ/mol from the main method on average (1.3% of their free energies' mean size).", "runs": "The runs below include those on rival forms, whose warnings needn't apply to the forms that are used."}, "results": [{"model": "with 12 outer waters", "equation": "[Ti(OH)₄(H₂O)₂] + C₅H₉NO₄ ⇌ [Ti(C₅H₇NO₄)(OH)₂(H₂O)] + 3 H₂O", "known_error": "We found too few measured constants of this sort to check it. As a rough guide, this is the check of our binding constants. Against 553 binding constants that were measured, or follow from measured constants, ωB97M-V's values with 12 outer waters were 2.5 powers of ten off on average (50% of their mean size), with a mean error of +1.8.", "scatter": "Independent searches of one solute's outer waters scatter by about 6 kJ/mol, which here is a standard deviation of about 1.4 in the value.", "log₁₀ K of exchange": {"ωB97M-V": 3.7, "PBE0-D3(BJ)": 5.7, "r²SCAN-D4": 2.7, "CCSD(T)": 5.6}, "agreement": "The 4 methods agree in sign, and span 3.0, or 81% of ωB97M-V's value. They share the structures and the model of the water, whose errors aren't in that spread."}, {"model": "with no outer waters", "equation": "[Ti(OH)₄(H₂O)₂] + C₅H₉NO₄ ⇌ [Ti(C₅H₇NO₄)(OH)₂(H₂O)] + 3 H₂O", "known_error": "We found too few measured constants of this sort to check it. As a rough guide, this is the check of our binding constants. Against 553 binding constants that were measured, or follow from measured constants, ωB97M-V's values with no outer waters were 9.3 powers of ten off on average (185% of their mean size), with a mean error of +9.3.", "log₁₀ K of exchange": {"ωB97M-V": 8.8, "PBE0-D3(BJ)": 9.0, "r²SCAN-D4": 7.7, "LC-ωPBE-D3(BJ)": 10.2, "CCSD(T)": 10.8}, "agreement": "The 5 methods agree in sign, and span 3.1, or 35% of ωB97M-V's value. They share the structures and the model of the water, whose errors aren't in that spread.", "in_another_continuum": {"ωB97M-V in C-PCM": 10.8}}], "free_energy's_parts_kJ_per_mol": {"ωB97M-V energy in a vacuum": -100.3, "ωB97M-V SMD solvation": 75.1, "B3LYP-D4 nuclear motion, with spin and symmetry": -25.3, "total with no outer waters": -50.5, "ωB97M-V change to the model with outer waters": 29.3, "total with 12 outer waters": -21.1}, "species": [{"species": "[Ti(OH)₄(H₂O)₂]", "spin": "singlet", "coordination_number": 6, "shape": "distorted octahedral", "opposite_each_other": ["H₂O and OH", "H₂O and OH", "OH and OH"], "bonds_to_the_centre": [{"donor": "OH", "B3LYP-D4_lengths_Å": [1.843, 1.851, 1.873, 1.9], "ωB97M-V_bond_orders": [0.96, 0.92, 0.86, 0.77]}, {"donor": "H₂O", "B3LYP-D4_lengths_Å": [2.32, 2.424], "ωB97M-V_bond_orders": [0.22, 0.17]}], "ωB97M-V_charges_e": {"Ti": 1.49, "OH, on average": -0.43, "H₂O, on average": 0.12}, "most_positive_proton": {"on": "O", "ωB97M-V_charge_e": 0.427, "B3LYP-D4_bond_length_Å": 0.97}, "ωB97M-V_levels_eV": {"highest filled": -10.737, "lowest empty": 0.595}, "ωB97M-V_dipole_D": 10.85, "ωB97M-V_SMD_solvation_energy_kJ_per_mol": -156.3, "CCSD_T1_diagnostic": 0.0224, "B3LYP-D4_zero_point_energy_kJ_per_mol": 260.5, "symmetry_number": 2, "searched": {"relaxations by the learned potential": 264, "constitutions ranked by DFT": 17, "forms that DFT began to relax": 7}, "other_forms": [{"form": "[Ti(OH)₄]", "spin": "singlet", "shape": "tetrahedral", "donors": {"OH": 4}, "free_energy_above_it_with_no_outer_waters_kJ_per_mol": {"ωB97M-V": -23.2, "PBE0-D3(BJ)": -31.7, "r²SCAN-D4": -17.3, "LC-ωPBE-D3(BJ)": -33.4}}, {"form": "[Ti(OH)₄(H₂O)]", "spin": "singlet", "shape": "trigonal bipyramidal", "donors": {"OH": 4, "H₂O": 1}, "free_energy_above_it_with_no_outer_waters_kJ_per_mol": {"ωB97M-V": -15.1, "PBE0-D3(BJ)": -18.9, "r²SCAN-D4": -11.7, "LC-ωPBE-D3(BJ)": -19.8}}], "forms_compared_with_outer_waters": {"about": "Each is from its own search, and as DFT left it. Their free energies are by ωB97M-V and the learned potential's vibrations, and are unsure by about 10 kJ/mol. ", "forms": [{"form": "[Ti(OH)₄(H₂O)₂]", "spin": "singlet", "shape": "octahedral", "donors": {"OH": 4, "H₂O": 2}, "free_energy_kJ_per_mol": 0}, {"form": "[Ti(OH)₄(H₂O)]", "spin": "singlet", "shape": "trigonal bipyramidal", "donors": {"OH": 4, "H₂O": 1}, "free_energy_kJ_per_mol": 0}, {"form": "[Ti(OH)₄]", "spin": "singlet", "shape": "tetrahedral", "donors": {"OH": 4}, "free_energy_kJ_per_mol": 4}]}, "its_clusters_with_outer_waters": [{"hydrogen_bonds_given_to_the_outer_waters": 8, "hydrogen_bonds_taken_from_them": 6, "ωB97M-V_charge_on_them_e": 0.03, "B3LYP-D4_bonds_to_the_centre_Å": {"OH": [1.845, 1.846, 1.859, 1.969], "H₂O": [2.232, 2.536]}, "ωB97M-V_chemical_potential_less_that_with_no_outer_waters_kJ_per_mol": 7.1}, {"hydrogen_bonds_given_to_the_outer_waters": 6, "hydrogen_bonds_taken_from_them": 6, "ωB97M-V_charge_on_them_e": 0.01, "B3LYP-D4_bonds_to_the_centre_Å": {"OH": [1.823, 1.834, 1.872, 1.958], "H₂O": [2.372, 2.415]}, "ωB97M-V_chemical_potential_less_that_with_no_outer_waters_kJ_per_mol": -1.8}]}, {"species": "C₅H₉NO₄", "spin": "singlet", "the_ligands'_movable_protons_are_on": {"amine N": 1, "carboxyl O (like atom 4)": 1}, "most_positive_proton": {"on": "O", "ωB97M-V_charge_e": 0.432, "B3LYP-D4_bond_length_Å": 0.977}, "ωB97M-V_most_negative_donor's_charge_e": -0.75, "ωB97M-V_levels_eV": {"highest filled": -9.943, "lowest empty": 0.902}, "ωB97M-V_dipole_D": 13.66, "ωB97M-V_SMD_solvation_energy_kJ_per_mol": -165.8, "CCSD_T1_diagnostic": 0.0151, "B3LYP-D4_zero_point_energy_kJ_per_mol": 400.9, "symmetry_number": 1, "searched": {"relaxations by the learned potential": 660, "constitutions ranked by DFT": 9, "forms that DFT began to relax": 22}, "other_forms": [{"form": "C₅H₉NO₄", "spin": "singlet", "the_ligands'_movable_protons_are_on": {"amine N": 1, "carboxyl O (like atom 4)": 1}, "conformation": "closed by a hydrogen bond from an acidic OH to another of its oxygens", "free_energy_above_it_with_no_outer_waters_kJ_per_mol": {"ωB97M-V": -6.1, "PBE0-D3(BJ)": -8.2, "r²SCAN-D4": -10.0, "LC-ωPBE-D3(BJ)": -8.2}}], "forms_compared_with_outer_waters": {"about": "Each is from its own search, and as DFT left it. Their free energies are by ωB97M-V and the learned potential's vibrations, and are unsure by about 10 kJ/mol. ", "forms": [{"form": "C₅H₉NO₄", "spin": "singlet", "the_ligands'_movable_protons_are_on": {"amine N": 1, "carboxyl O (like atom 4)": 1}, "free_energy_kJ_per_mol": 0}, {"form": "C₅H₉NO₄", "spin": "singlet", "the_ligands'_movable_protons_are_on": {"amine N": 1, "carboxyl O (like atom 4)": 1}, "conformation": "closed by a hydrogen bond from an acidic OH to another of its oxygens", "free_energy_kJ_per_mol": 15}]}, "its_clusters_with_outer_waters": [{"hydrogen_bonds_given_to_the_outer_waters": 2, "hydrogen_bonds_taken_from_them": 6, "ωB97M-V_charge_on_them_e": -0.13, "ωB97M-V_chemical_potential_less_that_with_no_outer_waters_kJ_per_mol": -8.9}, {"hydrogen_bonds_given_to_the_outer_waters": 3, "hydrogen_bonds_taken_from_them": 5, "ωB97M-V_charge_on_them_e": -0.08, "ωB97M-V_chemical_potential_less_that_with_no_outer_waters_kJ_per_mol": -9.2}, {"hydrogen_bonds_given_to_the_outer_waters": 3, "hydrogen_bonds_taken_from_them": 7, "ωB97M-V_charge_on_them_e": -0.12, "ωB97M-V_chemical_potential_less_that_with_no_outer_waters_kJ_per_mol": -19.9}]}, {"species": "[Ti(C₅H₇NO₄)(OH)₂(H₂O)]", "spin": "singlet", "coordination_number": 6, "shape": "distorted octahedral", "opposite_each_other": ["H₂O and carboxyl O (like atom 2) of C₅H₇NO₄", "OH and amine N of C₅H₇NO₄", "OH and carboxyl O (like atom 4) of C₅H₇NO₄"], "bonds_to_the_centre": [{"donor": "carboxyl O (like atom 4) of C₅H₇NO₄", "B3LYP-D4_lengths_Å": [1.98], "ωB97M-V_bond_orders": [0.53]}, {"donor": "carboxyl O (like atom 2) of C₅H₇NO₄", "B3LYP-D4_lengths_Å": [1.98], "ωB97M-V_bond_orders": [0.57]}, {"donor": "amine N of C₅H₇NO₄", "B3LYP-D4_lengths_Å": [2.271], "ωB97M-V_bond_orders": [0.31]}, {"donor": "OH", "B3LYP-D4_lengths_Å": [1.813, 1.823], "ωB97M-V_bond_orders": [1.05, 1.04]}, {"donor": "H₂O", "B3LYP-D4_lengths_Å": [2.125], "ωB97M-V_bond_orders": [0.36]}], "ωB97M-V_charges_e": {"Ti": 1.46, "C₅H₇NO₄": -0.99, "OH, on average": -0.32, "H₂O": 0.17}, "most_positive_proton": {"on": "O", "ωB97M-V_charge_e": 0.44, "B3LYP-D4_bond_length_Å": 0.971}, "ωB97M-V_levels_eV": {"highest filled": -10.345, "lowest empty": 0.276}, "ωB97M-V_dipole_D": 12.13, "ωB97M-V_SMD_solvation_energy_kJ_per_mol": -154.7, "CCSD_T1_diagnostic": 0.0213, "B3LYP-D4_zero_point_energy_kJ_per_mol": 479.1, "symmetry_number": 1, "searched": {"relaxations by the learned potential": 264, "constitutions ranked by DFT": 32, "forms that DFT began to relax": 9}, "other_forms": [{"form": "[TiO(C₅H₈NO₄)(OH)(H₂O)₂]", "spin": "singlet", "shape": "trigonal bipyramidal", "donors": {"carboxyl O (like atom 4) of C₅H₈NO₄": 1, "OH": 1, "O": 1, "H₂O": 2}, "the_ligands'_movable_protons_are_on": {"amine N": 1}, "free_energy_above_it_with_no_outer_waters_kJ_per_mol": {"ωB97M-V": 24.6, "PBE0-D3(BJ)": 20.4, "r²SCAN-D4": 20.1, "LC-ωPBE-D3(BJ)": 21.6}}], "B3LYP-D4_harmonic_wavenumbers_cm⁻¹": "52 86 108 124 126 142 180 200 218 237 248 262 283 292 309 319 336 357 363 398 431 443 481 507 514 557 580 611 626 648 674 695 760 802 815 836 891 925 966 1022 1045 1083 1123 1158 1192 1254 1287 1320 1337 1358 1375 1386 1432 1454 1563 1608 1641 1686 3061 3074 3076 3122 3139 3481 3501 3546 3784 3786 3805", "B3LYP-D4_atoms_Å": "Ti 0.000 0.000 0.000; N 1.873 0.400 -1.220; C 2.854 -0.688 -1.031; C 3.985 -0.305 -0.059; C 3.615 -0.079 1.424; C 2.410 0.825 1.567; O 2.489 2.057 1.645; O 1.261 0.212 1.511; C 2.077 -1.948 -0.624; O 0.808 -1.767 -0.382; O 2.628 -3.042 -0.556; H 2.305 1.319 -1.090; H 1.535 0.392 -2.185; H 3.337 -0.931 -1.991; H 4.746 -1.097 -0.102; H 4.455 0.606 -0.464; H 3.384 -1.042 1.902; H 4.479 0.371 1.932; O -1.310 -0.622 1.104; O -0.977 0.284 -1.500; O -0.024 2.107 0.273; H -1.177 -1.011 1.983; H -0.898 0.896 -2.247; H 0.753 2.445 0.774; H -0.167 2.695 -0.487", "its_clusters_with_outer_waters": [{"hydrogen_bonds_given_to_the_outer_waters": 4, "hydrogen_bonds_taken_from_them": 6, "ωB97M-V_charge_on_them_e": 0.05, "B3LYP-D4_bonds_to_the_centre_Å": {"carboxyl O (like atom 2) of C₅H₇NO₄": [1.96], "carboxyl O (like atom 4) of C₅H₇NO₄": [2.07], "amine N of C₅H₇NO₄": [2.266], "OH": [1.803, 1.819], "H₂O": [2.099]}, "ωB97M-V_chemical_potential_less_that_with_no_outer_waters_kJ_per_mol": -7.8}], "the_first_cluster's_B3LYP-D4_atoms_Å": "Ti 0.000 0.000 0.000; N 2.029 0.606 -0.805; C 3.077 -0.347 -0.390; C 3.883 0.159 0.818; C 3.109 0.305 2.143; C 1.940 1.263 2.032; O 2.099 2.491 2.158; O 0.783 0.748 1.764; C 2.398 -1.685 -0.090; O 1.106 -1.616 0.092; O 3.034 -2.730 -0.005; H 2.315 1.577 -0.641; H 1.897 0.539 -1.815; H 3.789 -0.519 -1.212; H 4.714 -0.542 0.984; H 4.331 1.125 0.538; H 2.738 -0.675 2.477; H 3.804 0.689 2.903; O -1.426 -0.578 0.941; O -0.626 -0.215 -1.695; O -0.439 2.041 -0.216; H -1.655 -0.611 1.918; H -1.515 0.083 -2.027; H 0.013 2.565 0.467; H -0.212 2.487 -1.116; O -2.436 3.191 -3.341; H -3.027 3.839 -2.929; H -2.740 2.313 -3.008; O -2.249 -0.466 3.457; H -2.012 0.490 3.512; H -3.216 -0.480 3.264; O -1.325 2.132 3.153; H -0.573 1.757 2.650; H -1.928 2.472 2.459; O 4.626 3.618 2.359; H 3.740 3.191 2.293; H 4.699 4.145 1.550; O -3.900 0.373 0.132; H -3.041 -0.057 0.359; H -3.743 1.309 0.396; O 2.444 3.758 -0.476; H 1.624 3.787 -0.998; H 2.171 3.491 0.421; O -3.064 0.653 -2.453; H -3.557 0.094 -3.073; H -3.510 0.544 -1.573; O -4.900 -0.548 2.589; H -5.497 0.111 2.976; H -4.688 -0.204 1.690; O 0.118 3.253 -2.383; H -0.782 3.314 -2.793; H 0.675 2.735 -3.020; O -2.918 2.835 0.885; H -2.122 2.690 0.332; H -3.242 3.720 0.655; O 0.964 -0.766 -3.832; H 0.434 -1.126 -4.558; H 0.331 -0.641 -3.081; O 1.713 1.856 -4.094; H 1.629 2.153 -5.012; H 1.448 0.902 -4.101"}], "run_times": ["a search by a learned potential (OrbMol-v2, with a cheap continuum), with single points by B3LYP-D4 in C-PCM water in PySCF, 2 runs (3 to 18 atoms): 18 to 147 s each on 8 vCPUs (AMD EPYC).", "relaxation of the likeliest forms by B3LYP-D4 in C-PCM water, in PySCF, 5 runs (15 to 19 atoms): 50 to 462 s each on 8 vCPUs (AMD EPYC, Intel Xeon).", "a search by a learned potential (OrbMol-v2, with a cheap continuum), with single points and forces by B3LYP-D4 in C-PCM water in PySCF (18 atoms): 146 s on 8 vCPUs (Intel Xeon).", "relaxation of the likeliest forms by B3LYP-D4 in C-PCM water, in PySCF (3 atoms): 17 s on 4 vCPUs (AMD EPYC).", "vibrations by B3LYP-D4 in C-PCM water, in PySCF, 3 runs (3 to 12 atoms): 5 to 366 s each on 4 vCPUs (AMD EPYC).", "def2-TZVPD single points in PySCF, in four functionals in SMD water, and in ωB97M-V also in C-PCM and a vacuum, 9 runs (3 to 19 atoms): 11 to 541 s each on 4 vCPUs (AMD EPYC, Intel Xeon).", "vibrations by B3LYP-D4 in C-PCM water, in PySCF, 5 runs (15 to 28 atoms): 193 to 1,367 s each on 16 vCPUs (AMD EPYC).", "a search for forms with more bound waters by a learned potential (OrbMol-v2, with a cheap continuum), with single points by B3LYP-D4 in C-PCM water in PySCF, 2 runs (18 to 28 atoms): 66 to 82 s each on 8 vCPUs (AMD EPYC, Intel Xeon).", "a search of outer waters by a learned potential (OrbMol-v2, with a cheap continuum), 15 runs (45 to 61 atoms): 400 to 1,455 s each on 32 vCPUs (AMD EPYC, Intel Xeon).", "relaxation with outer waters by B3LYP-D4 in C-PCM water, in PySCF, 22 runs (45 to 55 atoms): 397 to 1,223 s each on 16 vCPUs (AMD EPYC, Intel Xeon).", "a search of outer waters by a learned potential (OrbMol-v2, with a cheap continuum), with a closed-shell stand-in for the centre, 9 runs (45 to 61 atoms): 612 to 1,769 s each on 32 vCPUs (AMD EPYC, Intel Xeon).", "def2-TZVPD single points in PySCF, in three functionals in SMD water, 14 runs (45 to 55 atoms): 791 to 1,632 s each on 16 vCPUs (AMD EPYC, Intel Xeon).", "vibrations with outer waters by B3LYP-D4 in C-PCM water, in PySCF, 13 runs (51 to 61 atoms): 1,324 to 4,750 s each on 32 vCPUs (AMD EPYC, Intel Xeon).", "a search by a learned potential (OrbMol-v2, with a cheap continuum), with single points by B3LYP-D4 in C-PCM water in PySCF, 2 runs (19 atoms): 212 to 236 s each on 16 vCPUs (AMD EPYC).", "a search by a learned potential (OrbMol-v2, with a cheap continuum), with single points and forces by B3LYP-D4 in C-PCM water in PySCF, 2 runs (19 to 34 atoms): 283 to 1,136 s each on 16 vCPUs (AMD EPYC).", "relaxation of the likeliest forms by B3LYP-D4 in C-PCM water, in PySCF (31 atoms): 865 s on 16 vCPUs (AMD EPYC).", "def2-TZVPD single points in PySCF, in four functionals in SMD water, and in ωB97M-V also in C-PCM and a vacuum, 4 runs (25 to 31 atoms): 713 to 1,436 s each on 8 vCPUs (AMD EPYC, Intel Xeon).", "relaxation with outer waters by B3LYP-D4 in C-PCM water, in PySCF, 2 runs (61 atoms): 922 to 988 s each on 32 vCPUs (AMD EPYC).", "def2-TZVPD single points in PySCF, in three functionals in SMD water (61 atoms): 1,396 s on 32 vCPUs (AMD EPYC)."]}